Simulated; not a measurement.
{"formula": "C30H22Br8Cd2N4O12", "space_group": "P-1", "property": "band gap", "method": {"name": "HSE06, without phonons or spin–orbit coupling, but for the values that name the coupling", "program": "dft", "known_error": "In our tests on crystals other than halides to which it gave 4 to 6 eV, HSE06 missed 14 measured band gaps by 0.4 eV on average, nearly always too narrow, and 28 edges of absorption by as much, either way."}, "notes": ["Coordinates of k are in the reciprocal axes of the conventional cell."], "caution": "The crystal's structure or ground state is in some doubt; see the notes after the results.", "values": {"band_gap_eV": 4.43, "gap_type": "indirect, but nearly direct", "valence_top_at": "zone-boundary point k = (0.5, 0, −0.5)", "conduction_bottom_at": "Γ", "least_direct_gap_eV": 4.44, "least_direct_gap_at": "Γ", "band_gap_with_spin_orbit_eV": 4.42}, "structure": {"cell": {"a": 9.302, "b": 8.705, "c": 13.464, "alpha": 71.21, "beta": 87.48, "gamma": 66.91}, "sites": [["N", "2i", 0.1212, 0.0473, 0.3037], ["N", "2i", 0.1155, 0.1235, 0.131], ["H", "2i", 0.0832, 0.8992, 0.7898], ["H", "2i", 0.125, 0.7246, 0.6491], ["H", "2i", 0.189, 0.4375, 0.0192], ["H", "2i", 0.1229, 0.442, 0.1287], ["H", "2i", 0.176, 0.4034, 0.8575], ["H", "2i", 0.2744, 0.6893, 0.4042], ["H", "2i", 0.3146, 0.5975, 0.5433], ["H", "2i", 0.3, 0.2096, 0.9215], ["H", "2i", 0.3565, 0.0169, 0.3368], ["H", "2i", 0.354, 0.1049, 0.121], ["H", "2i", 0.3892, 0.7523, 0.4702], ["Cd", "2i", 0.0143, 0.2094, 0.9617], ["C", "2i", 0.006, 0.537, 0.3905], ["C", "2i", -0.0079, 0.4275, 0.7276], ["C", "2i", 0.0346, 0.0943, 0.2127], ["C", "2i", 0.0634, 0.0208, 0.405], ["C", "2i", 0.0738, 0.8463, 0.5832], ["C", "2i", 0.1413, 0.8637, 0.488], ["C", "2i", 0.133, 0.3848, 0.5682], ["C", "2i", 0.1388, 0.4206, 0.4599], ["C", "2i", 0.2667, 0.0463, 0.2778], ["C", "2i", 0.2618, 0.0939, 0.1707], ["C", "2i", 0.2873, 0.718, 0.4757], ["C", "2i", 0.3112, 0.8769, 0.9582], ["C", "2i", 0.4097, 0.6815, 0.9795], ["C", "2i", 0.4487, 0.6119, 0.8977], ["C", "2i", 0.4635, 0.5679, 0.0823], ["O", "2i", 0.0218, 0.7124, 0.2178], ["O", "2i", 0.0093, 0.5396, 0.7601], ["O", "2i", 0.1621, 0.5055, 0.0677], ["O", "2i", 0.1638, 0.9197, 0.9664], ["O", "2i", 0.222, 0.3206, 0.928], ["O", "2i", 0.3785, 0.979, 0.9346], ["Br", "2i", 0.3259, 0.3179, 0.402], ["Br", "2i", 0.3143, 0.2359, 0.6633], ["Br", "2i", 0.3827, 0.7697, 0.7582], ["Br", "2i", 0.4152, 0.6659, 0.1913]], "relaxed_in": "r²SCAN+rVV10", "starting_structure": "a measured one from the Crystallography Open Database"}, "ground_state": {"method": "r²SCAN+rVV10", "program": "dft", "energy_above_hull_meV_per_atom": 291, "band_gap_eV": 3.55, "magnetic_order": "none"}, "notes_on_the_results": {"notes": ["The gap with spin–orbit coupling is HSE06's, less the 0.01 eV that the coupling takes from the gap in r²SCAN on this structure.", "The remaining notes are on the crystal's structure and ground state.", "The crystal's relaxation moved far from the starting structure.", "Its cell's b ends 7% shorter than in the measured structure from which it began, which is beyond the usual error."]}, "run_times": {"this_property": ["HSE06 single point with band energies (78 atoms, 4 k-points, bands at 6 k-points): 42 s on 32 vCPUs (AMD EPYC).", "r²SCAN single point, 2 runs (78 atoms): 11 s (12 k-points) and 40 s (60 k-points) on 16 vCPUs (AMD EPYC).", "r²SCAN single point with band energies, 2 runs (78 atoms, 12 k-points): 23 s (bands at 29 k-points) and 39 s (bands at 94 k-points) on 16 vCPUs (AMD EPYC).", "r²SCAN+SOC single point with band energies (78 atoms, 12 k-points, with a search for the band edges over many further k-points): 48 s on 16 vCPUs (AMD EPYC).", "Together these used 65 vCPU-minutes.", "Of these, the runs added for a study of the band edges with spin–orbit coupling (methods run: r²SCAN, r²SCAN+SOC) used 43 vCPU-minutes.", "A calculation may also rest on runs that weren't added for it."]}}